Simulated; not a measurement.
{"formula": "C15H24N2O4", "space_group": "P1", "property": "orbital make-up of the electronic states", "method": {"name": "r²SCAN+rVV10, with Löwdin's projections of the states", "program": "our DFT code", "known_error": "In our tests on 61 crystals, our DFT code and VASP agreed within 0.05 eV on a centre and 1 point on a share nine times in ten, but another choice of orbitals often changes a share by 10 to 60% of itself, and typically moves a centre by 0.1 eV, or by 0.3 for an early metal's d and 0.7 for a metal's p."}, "notes": ["Our DFT code projects the states on free atoms' orbitals, made orthogonal by Löwdin's method, and our own script averages over energy, so counts and shares are approximate.", "A shell's centre is the mean energy of the middle 80% of its filled states, over all its element's atoms, and its marks are the means around their 10% and 90% points. Its count includes its share of the bonds, so a formally empty shell has one too.", "What a shell has below the lowest energy that is counted, as in the 2s bands of N, O and F, is left out, so its count can be short.", "Energies are from the valence-band top, and states are counted down to −12 eV. A shell may have gaps between its marks, so its centre is a mean and needn't be a level. Weight in a distant band can pull a mark far out, and the centre too.", "The shares of the highest filled and the lowest empty state are means over any states that are degenerate with them. Those within 0.3 eV can differ, since a flatter band nearby can outweigh that state.", "The rest of the states lies in shells that aren't named, such as most elements' outer s, or in no orbital, as between the atoms.", "The remaining notes are on the crystal's structure and ground state.", "In a crystal of molecules, the gap in r²SCAN+rVV10 was typically 35 to 45% narrower than by G₀W₀ in our tests."], "caution": "The crystal's structure or ground state is in some doubt; see the notes after the results.", "structure": {"cell": {"a": 5.097, "b": 5.411, "c": 13.987, "alpha": 86.77, "beta": 81.59, "gamma": 70.17}, "sites": [["C", "1a", 0, 0, 0], ["C", "1a", -0.0895, 0.517, 0.7204], ["C", "1a", -0.0625, 0.6435, 0.6213], ["C", "1a", 0.0676, 0.2953, 0.1187], ["C", "1a", 0.4405, 0.9683, 0.6366], ["C", "1a", 0.5417, 0.3941, 0.9417], ["C", "1a", 0.6327, 0.1486, 0.8987], ["C", "1a", 0.6781, 0.4419, 0.0141], ["C", "1a", 0.6597, 0.7404, 0.579], ["C", "1a", 0.7087, 0.8125, 0.4713], ["C", "1a", 0.7145, 0.0934, 0.4557], ["C", "1a", 0.863, 0.9511, 0.9281], ["C", "1a", 0.9105, 0.2452, 0.0436], ["C", "1a", 0.9305, 0.9824, 0.2429], ["C", "1a", 0.9467, 0.2594, 0.2235], ["H", "1a", 0.0109, 0.8098, 0.6255], ["H", "1a", 0.0701, 0.497, 0.112], ["H", "1a", 0.095, 0.501, 0.5716], ["H", "1a", 0.0821, 0.2697, 0.3572], ["H", "1a", 0.1807, 0.8475, 0.023], ["H", "1a", 0.1363, 0.5034, 0.2771], ["H", "1a", 0.1102, 0.4524, 0.7501], ["H", "1a", 0.2865, 0.1636, 0.1075], ["H", "1a", 0.3439, 0.1835, 0.2651], ["H", "1a", 0.2557, 1.0591, 0.6], ["H", "1a", 0.2878, 0.9023, 0.4458], ["H", "1a", 0.3645, 0.5489, 0.9178], ["H", "1a", 0.3692, 0.9039, 0.708], ["H", "1a", 0.493, 0.5814, 0.4262], ["H", "1a", 0.5249, 0.1123, 0.8425], ["H", "1a", 0.5269, 0.82, 0.3473], ["H", "1a", 0.5306, 0.1209, 0.6464], ["H", "1a", 0.6085, 0.6337, 0.0476], ["H", "1a", 0.5807, 0.5746, 0.5809], ["H", "1a", 0.7381, 0.4058, 0.2411], ["H", "1a", 0.7539, 0.6517, 0.7723], ["H", "1a", 0.8472, 0.3443, 0.7168], ["H", "1a", 0.9342, 0.7589, 0.8953], ["H", "1a", 0.9102, 0.6764, 0.4388], ["O", "1a", 0.1512, 0.8076, 0.2634], ["O", "1a", 0.4978, 0.2655, 0.4317], ["O", "1a", 0.7015, 0.9495, 0.2359], ["O", "1a", 0.9369, 0.1321, 0.4691], ["N", "1a", 0.1386, 0.3071, 0.2852], ["N", "1a", 0.4885, 0.7775, 0.4199]], "relaxed_in": "r²SCAN+rVV10", "starting_structure": "a measured one from the Crystallography Open Database"}, "values": {"filled_shells": {"C 2p": {"electrons_per_atom": 2.8, "centre_eV": -4.37, "lower_mark_eV": -8.6, "upper_mark_eV": -1.2}, "H 1s": {"electrons_per_atom": 0.6, "centre_eV": -5.17, "lower_mark_eV": -9.3, "upper_mark_eV": -2.2}, "O 2p": {"electrons_per_atom": 4.7, "centre_eV": -2.6, "lower_mark_eV": -6.6, "upper_mark_eV": -0.4}, "N 2p": {"electrons_per_atom": 3.9, "centre_eV": -6.95, "lower_mark_eV": -8.9, "upper_mark_eV": -3.5}}, "shares_within_0.3_eV_of_the_valence_band_top_percent": {"C 2p": 56, "O 2p": 38, "H 1s": 2, "N 2p": 2, "the rest": 1}, "shares_within_0.3_eV_of_the_conduction_band_bottom_percent": {"C 2p": 88, "H 1s": 2, "O 2p": 1, "the rest": 8}, "shares_of_the_highest_filled_state_percent": {"C 2p": 77, "O 2p": 18, "H 1s": 2, "N 2p": 1, "the rest": 1}, "shares_of_the_lowest_empty_state_percent": {"C 2p": 86, "H 1s": 2, "O 2p": 2, "the rest": 10}}, "ground_state": {"method": "r²SCAN+rVV10", "program": "our DFT code", "energy_above_hull_meV_per_atom": 94, "magnetic_order": "none"}, "notes_on_the_results": {"notes": ["The remaining notes are on the crystal's structure and ground state.", "The crystal's relaxation moved far from the starting structure.", "Its volume ends 7% smaller than in the measured structure from which it began. The calculation leaves out thermal and zero-point expansion."]}, "run_times": {"this_property": ["Our DFT code, r²SCAN+rVV10 single point with density of states (45 atoms, 90 k-points, 528-point k-mesh for the density of states): 2.0 min on 16 vCPUs (AMD EPYC)."]}}